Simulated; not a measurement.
{"formula": "FeF2", "space_group": "Pbcn", "property": "magnetic ground state among collinear orders", "method": {"name": "r²SCAN+U (U = 2.5 eV on Fe)", "program": "dft", "known_error": "On oxides and halides with a U in our tests, it told rightly whether a magnet has a net moment or is an antiferromagnet in 158 of 184, missed measured ordered moments by 0.3 μB on average, and gave an order to 10 of 11 that really have none. Its competing phases and elements may have used any of our builds. Put on one zero, their energies agreed within 0.13 meV per atom in nine of ten, but about one magnetic run in fifty ended in another state."}, "notes": ["The moments are spins alone, and a site's is that within a sphere whose radius is about 0.4 of its atom's shortest bond.", "In our tests on five chlorides and bromides, the gap in r²SCAN with a U was up to 1.5 eV too narrow. We have tested no fluoride, whose gap may be several eV too narrow."], "caution": "Some of these results are doubtful; see the notes after them.", "values": {"magnetic_order": "antiferromagnetic", "kind_of_order_is_decided_in_this_method": true, "net_moment_μB_per_formula_unit": 0.0, "site_moments_μB": {"Fe": [3.47, -3.47]}, "list_of_orders": [{"order": "the ground state's order (spins opposed in none of the Fe–Fe pairs at 3.22 Å, all at 3.70 Å, all at 3.78 Å and none at 4.72 Å)", "energy_meV_per_magnetic_atom": -17.0}, {"order": "spins opposed in half of the Fe–Fe pairs at 3.22 Å, all at 3.70 Å, half at 3.78 Å and half at 4.72 Å", "energy_meV_per_magnetic_atom": -13.0}, {"order": "spins opposed in none of the Fe–Fe pairs at 3.22 Å, half at 3.70 Å, half at 3.78 Å and all at 4.72 Å", "energy_meV_per_magnetic_atom": -9.0}, {"order": "spins opposed in all of the Fe–Fe pairs at 3.22 Å, all at 3.70 Å, none at 3.78 Å and all at 4.72 Å", "energy_meV_per_magnetic_atom": -8.9}, {"order": "parallel spins", "energy_meV_per_magnetic_atom": 0}]}, "measured": ["Measured on FeF2 (amorphous): saturation moment per atom 1.3 μB (film, approximate; saturated at high field, below 21 K, magnetization)."], "structure": {"cell": {"a": 4.819, "b": 5.621, "c": 5.411}, "sites": [["Fe", "4c", 0, 0.1556, 0.25], ["F", "8d", 0.2281, 0.1189, 0.5836]], "relaxed_in": "r²SCAN+U (U = 2.5 eV on Fe)", "starting_structure": "a calculated one from the Alexandria database"}, "ground_state": {"method": "r²SCAN+U", "program": "dft", "energy_above_hull_meV_per_atom": 24}, "notes_on_the_results": {"notes": ["By their coarse meshes of k-points, the list's energies can be several meV off.", "The crystal lies 24 meV per atom above another structure of this formula, a measured one (COD 9007536) in space group P4_2/mnm.", "Spins are parallel out to 3.22 Å, and opposed in all of the Fe–Fe pairs at 3.70 Å and in all at 3.78 Å. The spins form alternating (100) layers, 2.4 Å apart.", "This is the lowest state found from 15 collinear starts. The list's distances and energies, per Fe, are from rougher runs with fewer k-points, on the structure relaxed from parallel spins. With the full k-points, and relaxed only where that promised a gain, this state lies 17.0 meV per Fe below parallel spins. Relaxing this order promised next to no gain, so its structure is the one to which the parallel start relaxed. The list leaves out further states, from −8.9 up.", "The electrons with a U may settle in several states, and this is the lowest that a search found in this cell."]}}